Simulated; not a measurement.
{"formula": "Mg2Ge", "space_group": "Fm-3m", "property": "pair of antisites", "of": {"defect": "Ge and Mg on each other's sites", "charge": 0}, "method": {"name": "r²SCAN supercell, relaxed in a fixed cell", "program": "dft", "known_error": "It wasn't checked against measurement; in seven tests a larger cell changed it by up to 0.34 eV, and may change it by more where the two atoms aren't neighbours or leave their sites."}, "notes": ["Two nearby atoms of unlike elements, from among Ge and Mg, were exchanged in a supercell of 60 atoms that repeats every 11.9 Å, and all atoms were relaxed in the fixed cell.", "Only the neutral defect was calculated, though in a crystal with a gap a charged one may cost less."], "caution": "The crystal's structure or ground state is in some doubt; see the notes after the results.", "structure": {"cell": {"a": 6.367}, "sites": [["Mg", "8c", 0.25, 0.25, 0.25], ["Ge", "4a", 0, 0, 0]], "relaxed_in": "r²SCAN", "starting_structure": "a measured one from the Crystallography Open Database"}, "values": {"energy_to_exchange_two_nearby_atoms_eV": 4.65}, "ground_state": {"method": "r²SCAN", "program": "dft", "energy_above_hull_meV_per_atom": 0, "magnetic_order": "none"}, "notes_on_the_results": {"notes": ["The pair is Ge–Mg (2.76 Å), whose exchange takes 4.65 eV.", "The mean distance to the atoms that were nearest to each site goes from 2.76 to 2.82 Å with Mg on Ge's site and from 2.76 to 2.75 Å with Ge on Mg's site.", "The crystal's gap in r²SCAN is 0.44 eV, and the swap leaves 2.0 electrons in it, about 0.2 eV above the valence band (from 0.1 to 0.5 eV in this cell), and 0.3 empty states in it, about 0.2 eV above the valence band (from −0.1 to 0.4 eV in this cell).", "A learned potential (PET-OMat) gave DFT its first guess, and found no other low minimum by pushing the atoms around this pair, leaving aside any in which it goes back.", "The remaining notes are on the crystal's structure and ground state.", "In r²SCAN, a gap as narrow as this crystal's is often half the real one, or less."]}, "run_times": {"this_property": ["The learned potential PET-OMat, relaxations of a supercell with an antisite pair (60 atoms, 1 defect position): 24 s on 16 vCPUs (AMD EPYC).", "r²SCAN relaxation in a fixed cell, 2 runs (60 atoms, 2×2×2 k-mesh): 65 s (3 steps) and 2.0 min (5 steps) on 16 vCPUs (AMD EPYC).", "r²SCAN single point, 3 runs (60 atoms): from 82 s (32 k-points) to 3.0 min (2×2×2 k-mesh, spin-polarised) on 16 vCPUs, summing to 6.0 min.", "r²SCAN single point, 2 runs (3 atoms): 3 s (160 k-points) and 5 s (640 k-points) on 4 vCPUs (AMD EPYC).", "Together these used 2.5 vCPU-hours.", "Its runs, timed or not, include those on the perfect crystal."]}}